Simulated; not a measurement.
{"series": "Crystals of M2(C6H14NO)2(Me)4 (C6H14NO is CC(C)N([O-])C(C)C; Me is [CH3-])", "what_changes": "the metal M, or the crystal's form", "about": "These values are gathered from the members' own records, and the series may have further members that aren't given here. A pair of members is compared in the methods that have both. The methods disagree on it if two put it in opposite orders, each by more than any stated margin, and it's otherwise too close to tell if one is within that margin. Signs are counted likewise. A percentage is null where the mean size is within the margin. Agreement between methods doesn't show that they're right.", "quantities": [{"quantity": "the static energy of sublimation, in kJ/mol", "methods_and_checks": ["Plane-wave PAW DFT in VASP 6.6.1, at 520 eV, without spin–orbit coupling. rev-vdW-DF2 relaxed the crystal, with its cell and in its starting symmetry unless a mode at Γ proved clearly unstable, and the free molecule. r²SCAN-D4, r²SCAN+rVV10 and, in all but the dearest crystals, PBE0-D4 are single points on those structures. The compound is taken to stay this crystal and to evaporate whole: melting, other crystal forms, the loss of a ligand and decomposition weren't calculated, so a value doesn't show that it can be sublimed. In a check against measurements, rev-vdW-DF2 met our marks for enthalpies and temperatures, but missed our mark for changes between like compounds. They're mostly halides, carbonyls, cyclopentadienyls and β-diketonates, with no amide or alkoxide. Some vibrations, single points and gases' shapes were redone after its first scores. On 69 measured crystals the enthalpy's mean error was 13% in rev-vdW-DF2, 13% in r²SCAN-D4, 19% in r²SCAN+rVV10 and 11% in PBE0-D4, with biases of +8%, +3%, +17% and +3%. Part of that is the measurements', as two of one compound differ by 13% on average, in the 39 that have several. In rev-vdW-DF2 the change between 92 like pairs was off by 14 kJ/mol (81% of its mean size), with the right sign in 40 of the 53 changes of 10 kJ/mol or more. On 29, the kelvins at which a measured pressure is reached were off by 8%, 12%, 8% and 12%, in that order of methods, and the pressures by a mean 1.0, 1.6, 1.0 and 1.7 powers of ten. For the 16 metal-organics, hypothetical packings included, log10 of the calculated pressure over the measured one averaged +1.2, +1.9, +0.1 and +2.4, and 9 M(acac)3's entropies of sublimation were 12 to 20% too high, which r²SCAN+rVV10's high enthalpies offset. Hypothetical packings were off by 24% in 25 enthalpies and 15% in 6 temperatures, in rev-vdW-DF2. The worst temperature, ZrBr4's, was off by -44%."], "members": [{"member": "Al2(C6H14NO)2(Me)4 in P-1, COD 7013677", "note": "Free Al2(C6H14NO)2(Me)4 has 1 mode under 15 cm⁻¹ in size. Unless it's only a group's turning, such a mode swings too far in the harmonic model, and each may overstate the pressure two to four times.", "rev-vdW-DF2": 132.8, "r²SCAN-D4": 113.0, "r²SCAN+rVV10": 132.2, "PBE0-D4": 104.9}, {"member": "Ga2(C6H14NO)2(Me)4 in P-1, hypothetical, packed as its analogue in COD 7013677", "rev-vdW-DF2": 129.5, "r²SCAN-D4": 115.0, "r²SCAN+rVV10": 131.3, "PBE0-D4": 110.3}], "agreement": {"margin": 2.0, "all methods": {"on_each_member's_sign": {"agree": 2, "disagree": 0}, "on_each_pair's_order": {"agree": 0, "disagree": 1}}, "r²SCAN-D4 against rev-vdW-DF2": {"on_each_member's_sign": {"agree": 2, "disagree": 0}, "on_each_pair's_order": {"agree": 0, "disagree": 0, "too_close_to_tell": 1}, "mean_difference": -17.2, "mean_absolute_difference_as_percent_of_the_mean_size": 13.1, "mean_absolute_difference_in_changes_between_members_as_percent_of_their_mean_size": 160.6}, "r²SCAN+rVV10 against rev-vdW-DF2": {"on_each_member's_sign": {"agree": 2, "disagree": 0}, "on_each_pair's_order": {"agree": 0, "disagree": 0, "too_close_to_tell": 1}, "mean_difference": 0.6, "mean_absolute_difference_as_percent_of_the_mean_size": 0.9, "mean_absolute_difference_in_changes_between_members_as_percent_of_their_mean_size": 72.7}, "PBE0-D4 against rev-vdW-DF2": {"on_each_member's_sign": {"agree": 2, "disagree": 0}, "on_each_pair's_order": {"agree": 0, "disagree": 1}, "mean_difference": -23.6, "mean_absolute_difference_as_percent_of_the_mean_size": 18.0, "mean_absolute_difference_in_changes_between_members_as_percent_of_their_mean_size": 263.6}}}, {"quantity": "the temperature at which the crystal's vapour pressure is 133 Pa, in K", "methods_and_checks": ["Plane-wave PAW DFT in VASP 6.6.1, at 520 eV, without spin–orbit coupling. rev-vdW-DF2 relaxed the crystal, with its cell and in its starting symmetry unless a mode at Γ proved clearly unstable, and the free molecule. r²SCAN-D4, r²SCAN+rVV10 and, in all but the dearest crystals, PBE0-D4 are single points on those structures. The compound is taken to stay this crystal and to evaporate whole: melting, other crystal forms, the loss of a ligand and decomposition weren't calculated, so a value doesn't show that it can be sublimed. Every method shares rev-vdW-DF2's harmonic vibrations. The crystal has no thermal expansion or disorder, which overstates the entropy of sublimation and the pressure. The gas is ideal, with one conformer and any mirror image. Above its melting point the real pressure is the liquid's, which is lower. In a check against measurements, rev-vdW-DF2 met our marks for enthalpies and temperatures, but missed our mark for changes between like compounds. They're mostly halides, carbonyls, cyclopentadienyls and β-diketonates, with no amide or alkoxide. Some vibrations, single points and gases' shapes were redone after its first scores. On 69 measured crystals the enthalpy's mean error was 13% in rev-vdW-DF2, 13% in r²SCAN-D4, 19% in r²SCAN+rVV10 and 11% in PBE0-D4, with biases of +8%, +3%, +17% and +3%. Part of that is the measurements', as two of one compound differ by 13% on average, in the 39 that have several. In rev-vdW-DF2 the change between 92 like pairs was off by 14 kJ/mol (81% of its mean size), with the right sign in 40 of the 53 changes of 10 kJ/mol or more. On 29, the kelvins at which a measured pressure is reached were off by 8%, 12%, 8% and 12%, in that order of methods, and the pressures by a mean 1.0, 1.6, 1.0 and 1.7 powers of ten. For the 16 metal-organics, hypothetical packings included, log10 of the calculated pressure over the measured one averaged +1.2, +1.9, +0.1 and +2.4, and 9 M(acac)3's entropies of sublimation were 12 to 20% too high, which r²SCAN+rVV10's high enthalpies offset. Hypothetical packings were off by 24% in 25 enthalpies and 15% in 6 temperatures, in rev-vdW-DF2. The worst temperature, ZrBr4's, was off by -44%."], "members": [{"member": "Al2(C6H14NO)2(Me)4 in P-1, COD 7013677", "note": "Free Al2(C6H14NO)2(Me)4 has 1 mode under 15 cm⁻¹ in size. Unless it's only a group's turning, such a mode swings too far in the harmonic model, and each may overstate the pressure two to four times.", "rev-vdW-DF2": 439.0, "r²SCAN-D4": 372.0, "r²SCAN+rVV10": 437.0, "PBE0-D4": 344.0}, {"member": "Ga2(C6H14NO)2(Me)4 in P-1, hypothetical, packed as its analogue in COD 7013677", "rev-vdW-DF2": 414.0, "r²SCAN-D4": 374.0, "r²SCAN+rVV10": 429.0, "PBE0-D4": 359.0}], "agreement": {"margin": 5.0, "all methods": {"on_each_member's_sign": {"agree": 2, "disagree": 0}, "on_each_pair's_order": {"agree": 0, "disagree": 1}}, "r²SCAN-D4 against rev-vdW-DF2": {"on_each_member's_sign": {"agree": 2, "disagree": 0}, "on_each_pair's_order": {"agree": 0, "disagree": 0, "too_close_to_tell": 1}, "mean_difference": -53.5, "mean_absolute_difference_as_percent_of_the_mean_size": 12.5, "mean_absolute_difference_in_changes_between_members_as_percent_of_their_mean_size": 108.0}, "r²SCAN+rVV10 against rev-vdW-DF2": {"on_each_member's_sign": {"agree": 2, "disagree": 0}, "on_each_pair's_order": {"agree": 1, "disagree": 0}, "mean_difference": 6.5, "mean_absolute_difference_as_percent_of_the_mean_size": 2.0, "mean_absolute_difference_in_changes_between_members_as_percent_of_their_mean_size": 68.0}, "PBE0-D4 against rev-vdW-DF2": {"on_each_member's_sign": {"agree": 2, "disagree": 0}, "on_each_pair's_order": {"agree": 0, "disagree": 1}, "mean_difference": -75.0, "mean_absolute_difference_as_percent_of_the_mean_size": 17.6, "mean_absolute_difference_in_changes_between_members_as_percent_of_their_mean_size": 160.0}}}]}